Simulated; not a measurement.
{"formula": "Rb2Li2SnO4", "space_group": "C2/m", "property": "effective masses", "method": {"name": "r²SCAN without spin–orbit coupling or phonons, as the bare bands' conductivity masses, averaged over each edge's carriers at 300 K", "program": "The DFT code and BoltzTraP2 26.3.1", "known_error": "In our tests against HSE06 with spin–orbit coupling, r²SCAN's mean masses were 8% off for the electrons of 12 semiconductors and 13% off for the holes of nine, which were mostly too light."}, "notes": ["A carrier's mass is the harmonic mean over directions.", "The distance to the next band is the least at one k-point, among the states within 0.1 eV of the edge.", "Coordinates of k are in the reciprocal axes of the conventional cell.", "The remaining notes are on the crystal's structure and ground state.", "The gap in r²SCAN is typically 20 to 30% too narrow, by our tests."], "structure": {"cell": {"a": 12.105, "b": 3.321, "c": 6.436, "beta": 109.05}, "sites": [["Rb", "4i", 0.1408, 0, 0.5618], ["Li", "4i", 0.3194, 0, 0.0142], ["Sn", "2a", 0, 0, 0], ["O", "4i", 0.181, 0, 0.1248], ["O", "4i", 0.4833, 0, 0.204]], "relaxed_in": "r²SCAN", "starting_structure": "a calculated one from the Alexandria database"}, "values": {"electron_mass_mₑ": 0.42, "electron_masses_by_direction_mₑ": {"along b": 0.35, "at 4° from a": 0.44, "at 4° from the normal to the ab plane": 0.5}, "electron_density_of_states_mass_mₑ": 0.42, "effective_density_of_conduction_states_at_300_K_per_cm3": 6.8e+18, "conduction_bottom_at": "Γ", "distance_to_the_next_conduction_band_eV": 2.51, "hole_mass_mₑ": 2.6, "hole_masses_by_direction_mₑ": {"at 8° from a": 1.4, "along b": 4.0, "at 8° from the normal to the ab plane": 4.4}, "hole_density_of_states_mass_mₑ": 2.7, "effective_density_of_valence_states_at_300_K_per_cm3": 1.1e+20, "valence_top_at": "zone-boundary point k = (1, 0, −0.5)", "distance_to_the_next_valence_band_eV": 0.26}, "ground_state": {"method": "r²SCAN", "program": "dft", "energy_above_hull_meV_per_atom": 18, "magnetic_order": "none"}, "run_times": {"this_property": ["r²SCAN single point with band energies, 2 runs (9 atoms, 80 k-points): 11 s (bands at 156 k-points) and 16 s (bands at 138 k-points) on 4 vCPUs (Intel Xeon).", "r²SCAN single point with band energies, 3 runs (9 atoms, 80 k-points): from 5 s to 6 s (both of those: bands at 320 k-points) on 16 vCPUs (Intel Xeon), summing to 17 s.", "BoltzTraP2, band interpolation and Boltzmann transport (9 atoms, 4 bands, 553 irreducible k-points): 9 s on 4 vCPUs (AMD EPYC).", "Together these used 6.9 vCPU-minutes."]}}